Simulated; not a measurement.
{"formula": "FeCoSi", "space_group": "P-62m", "property": "optical response and colour of a metal", "method": {"name": "r²SCAN", "program": "dft", "known_error": "In our tests on 21 metals, its reflectance near 633 nm missed the measured one by 4 percentage points in the median, but by 19 to 28 in copper, TiN and AuAl₂, and in an earlier test by 38 in VN."}, "notes": ["The spectrum is that of independent particles, without local fields or spin–orbit coupling. The free electrons' damping isn't calculated, but taken as 0.1 eV. The transitions between bands are smeared by 0.1 eV, and their lifetimes, which would smooth peaks and dips, are left out.", "A reflectance is a flat surface's at normal incidence, and the colour is that of its mirror reflection in daylight. They and ε are means over polarisations. The film is free-standing and has that mean ε, and the sunlight is AM1.5G. The sphere is far smaller than the wavelength, and a value for a range is a mean over photon energy.", "These are the figures of the magnetic order that is given, and can change much with that order. The plasma energy and colour can be far off if the moments are false.", "The lowest plasmon is taken as the first energy at which ε₁ rises through zero with an ε₂ under 2, or under 5 if that zero is sharp. The strongest peak of energy loss can lie far higher. Over 8 eV ε₁ often grazes zero, so the plasmon can be many eV wide, and another zero could have counted. Its energy hasn't been tested against measurement.", "The remaining notes are on the crystal's structure and ground state.", "r²SCAN puts the magnetic metals Cr, Fe and Co too low in energy beside many of their compounds, so one that has been made can seem unstable, most of all where that element is among its competing phases.", "r²SCAN can give a metal moments that are too large, or that the real one lacks, and can choose the wrong order."], "values": {"unscreened_plasma_energy_of_free_electrons_eV": 2.47, "polarisation_of_plasmon_and_onset": "none, as they are those of the mean ε", "lowest_plasmon_eV": 20.82, "interband_onset_eV": null, "reflectance_percent": {"450 nm": 48, "550 nm": 55, "633 nm": 55, "650 nm": 55}, "permittivity_at_633_nm": {"ε1": 0.99, "ε2": 22}, "interband_ε2": {"0.5 eV": 30, "0.75 eV": 34, "1 eV": 45, "1.25 eV": 47, "1.5 eV": 34, "2 eV": 22, "3 eV": 15, "5 eV": 8.6}, "colour_CIELAB": {"L*": 78, "a*": 1, "b*": 5, "C*": 6}, "sunlight_absorbed_by_an_opaque_piece_percent": 43, "daylight_through_a_10_nm_film_percent": 23, "width_of_hyperbolic_range_eV": 0.0, "absorption_of_a_small_sphere_in_water_um2_per_um3": {"400 to 700 nm": 15, "700 to 1350 nm": 3.8}, "mean_interband_ε2_from_800_to_2500_nm": 39}, "structure": {"cell": {"a": 5.916, "c": 3.375}, "sites": [["Fe", "3f", 0.4139, 0, 0], ["Co", "3g", 0.7457, 0, 0.5], ["Si", "1a", 0, 0, 0], ["Si", "2d", "1/3", "2/3", 0.5]], "relaxed_in": "r²SCAN", "starting_structure": "a calculated one from the Open Quantum Materials Database"}, "ground_state": {"method": "r²SCAN", "program": "dft", "energy_above_hull_meV_per_atom": 109, "magnetic_order": "ferromagnetic"}, "notes_on_the_results": {"notes": ["The mean ε₁ first rises through zero at 0.32 eV, but with an ε₂ of 42 that is too damped to count as a plasmon. The lowest zero that is sharp, or has little loss, is the plasmon at 20.82 eV.", "Up to 8 eV, the mean ε₂ of the transitions between bands has a local peak of 51 at 1.2 eV. It is already over 1 at 0.3 eV, the lowest energy that is looked at, so no onset is given. A clear window, in which it stays under 1 just above the plasmon, is looked for only where the plasmon lies under 5 eV.", "At 633 nm, by axis, ε is 2.9 + 23i across c and −2.9 + 20i along c. Depending on the polarisation, it reflects 54% across c and 57% along c, a contrast of 3 points.", "The absorption of a small sphere of it in water has no strong, clear peak between 0.5 and 5 eV, but rises to 49 μm² per μm³ by 5 eV. The sphere's plasmon needs ε₁ near −3.5 and a small ε₂.", "From 2.93 eV to 3.93 eV, ε₁ is negative for one polarisation and positive for another, and that is the widest of several such stretches. But to count as hyperbolic it has to be larger in size than ε₂ in both, and no such range is 0.05 eV wide. Within that stretch it comes nearest at 3.11 eV, where ε is −1.8 + 14i across c and 1.6 + 13i along c."]}, "run_times": {"this_property": ["r²SCAN single point with independent-particle optics (9 atoms, 1,215 k-points, 126 bands, k·p interpolation between the k-points, spin-polarised): 4.4 min on 4 vCPUs (AMD EPYC)."]}}